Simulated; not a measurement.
{"formula": "CuTiTe2", "space_group": "P2_1/m", "property": "relaxed structure and formation energy", "method": {"name": "r²SCAN", "program": "dft", "known_error": "On compounds other than oxides and halides in our tests, it missed measured formation enthalpies by 0.06 eV per atom and volumes by 1.6% on average. Its competing phases and elements may have used any of our builds. Put on one zero, their energies agreed within 0.13 meV per atom in nine of ten, but about one magnetic run in fifty ended in another state."}, "notes": ["A learned potential took the relaxation's first steps, and DFT finished it. No distortion of lower symmetry was looked for, except any that an order of spins or orbitals brings, so the crystal may be unstable against one.", "The values with spin–orbit coupling rest on a further run, with no atom moved and the spins started along c. All the others leave it out.", "The hull is built from a list of measured and predicted phases of these elements, in the same method. Most of those were relaxed by a learned potential and then loosely by DFT, which in a few left the potential's cell as it was.", "In our tests the cohesive energies of 22 transition metals missed by 0.4 eV per atom on average, and a compound carries its elements' errors in proportion.", "The states at the Fermi level are averaged over about 0.1 eV.", "A label such as Te1 counts that element's sites, in the structure's order.", "The formation energy is relative to fcc Cu, ω-Ti (lower in r²SCAN than its usual form) and trigonal Te.", "Our list of phases has no other structure of this formula, so none was compared.", "r²SCAN can give a metal moments that are too large, or that the real one lacks, and can choose the wrong order."], "values": {"formation_energy_eV_per_atom": -0.595, "energy_above_hull_meV_per_atom": 25, "cohesive_energy_eV_per_atom": 3.87, "band_gap_eV": 0.0, "states_at_fermi_level_per_eV_per_atom": 0.19, "unenhanced_sommerfeld_coefficient_mJ_per_K2_per_mol_of_atoms": 0.45, "density_g_per_cm3": 6.48, "volume_Å3_per_atom": 23.5, "magnetic_order": "ferromagnetic", "kind_of_order_is_decided_in_this_method": true, "net_moment_μB_per_formula_unit": 1.01, "formation_energy_with_spin_orbit_eV_per_atom": -0.586, "band_gap_with_spin_orbit_eV": 0.0, "states_at_fermi_level_with_spin_orbit_per_eV_per_atom": 0.19, "dimensions_of_bonding": 3, "is_polar": false, "nearest_neighbours_Å": {"Cu–Cu": 2.57, "Cu–Te": 2.61, "Ti–Te": 2.75}, "neighbours": {"Cu": "2 Cu at 2.57 Å, 4 Te (2 at 2.61 and 2 at 2.64 Å) and 1 Ti at 2.82 Å [CuTe₄ tetrahedron, angles 98 to 121°]", "Ti": "6 Te at 2.75 to 2.98 Å, 1 Cu at 2.82 Å and 2 Ti at 3.39 Å [TiTe₆ octahedron, angles 76 to 104°]", "Te1": "1 Cu at 2.61 Å and 3 Ti (1 at 2.75 and 2 at 2.78 Å)", "Te2": "3 Cu (1 at 2.61 and 2 at 2.64 Å) and 3 Ti (2 at 2.94 and 1 at 2.98 Å)"}, "lowest_mixture_of_other_formulas": [{"formula": "TiTe2", "space_group": "P-3m1", "share_of_atoms": 0.75, "formation_energy_eV_per_atom": -0.826, "structure_is_from": "the Materials Project"}, {"formula": "Cu", "share_of_atoms": 0.25}], "energy_above_that_mixture_meV_per_atom": 25}, "structure": {"cell": {"a": 6.938, "b": 3.992, "c": 7.186, "beta": 109.17}, "sites": [["Cu", "2e", 0.1016, 0.25, 0.0959], ["Ti", "2e", 0.305, 0.25, 0.5065], ["Te", "2e", 0.5005, 0.25, 0.2302], ["Te", "2e", 0.9943, 0.25, 0.7116]], "relaxed_in": "r²SCAN", "before_relaxation": {"source": "a calculated one from the Alexandria database", "space_group": "P2_1/m", "cell": {"a": 6.931, "b": 3.977, "c": 7.205, "beta": 108.63}, "sites": [["Cu", "2e", 0.1056, 0.25, 0.0951], ["Ti", "2e", 0.3056, 0.25, 0.5051], ["Te", "2e", 0.5043, 0.25, 0.2295], ["Te", "2e", 0.9945, 0.25, 0.7087]]}}, "notes_on_the_results": {"notes": ["Through its 4 Te, Cu shares a face with 1 Ti, edges with 2 Cu, and corners with 2 Cu (Cu–Te–Cu 98°) and 9 Ti. Through its 6 Te, Ti shares a face with 1 Cu, edges with 6 Ti, and corners with 9 Cu.", "It has no gap, as the valence and conduction bands overlap, by at least 0.39 eV.", "With spin–orbit coupling it has no gap, as the valence and conduction bands, of both spins together, overlap by at least 0.19 eV. Without it there is none, as they overlap by at least 0.25 eV. The two overlaps come from different k-points, so a change in them needn't all be the coupling's."]}, "run_times": {"relaxation_and_ground_state": ["The learned potential PET-MAD, first guess at the structure, which DFT may not use (8 atoms): 11 s on 4 vCPUs (AMD EPYC).", "r²SCAN single point, 2 runs (8 atoms): 14 s (54 k-points, spin-polarised) and 14 s (240 k-points, light settings) on 4 vCPUs (AMD EPYC).", "r²SCAN single point, 21 runs (spin-polarised): from 9 s (8 atoms, 240 k-points, light settings) to 65 s (16 atoms, 5×5×5 k-mesh, light settings) on 16 vCPUs, summing to 8.9 min.", "r²SCAN relaxation (8 atoms, 240 k-points, spin-polarised, 6 steps): 28 s on 16 vCPUs (AMD EPYC).", "r²SCAN single point (16 atoms, 120 k-points, spin-polarised, light settings): 46 s on 16 vCPUs (AMD EPYC).", "r²SCAN single point with band energies, 2 runs (8 atoms, 480 k-points, spin-polarised): 18 s (bands at 30 k-points) and 28 s (bands at 324 k-points) on 16 vCPUs (AMD EPYC).", "r²SCAN single point with density of states (8 atoms, 96 k-points, 768-point k-mesh for the density of states, spin-polarised): 14 s on 16 vCPUs (AMD EPYC).", "r²SCAN+SOC single point with density of states (8 atoms, 96 k-points, 768-point k-mesh for the density of states): 46 s on 16 vCPUs (AMD EPYC).", "r²SCAN+SOC single point with band energies (8 atoms, 96 k-points, bands at 22 k-points): 14 s on 16 vCPUs (AMD EPYC).", "Together these used 3.3 vCPU-hours."]}}